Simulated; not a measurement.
{"formula": "BaCaAsCl", "space_group": "R3m", "property": "spin–orbit splittings at the band edges", "method": {"name": "r²SCAN with spin–orbit coupling", "program": "dft", "known_error": "In our tests on 11 semiconductors with no atom heavier than tellurium, r²SCAN's split-off energies were typically 5% under the measured ones (in Carrier and Wei, arXiv:cond-mat/0403409), while its gaps are usually too narrow, and its spin splittings have had only one test against measurement (Sakano et al., arXiv:1205.3005)."}, "notes": ["The bands, and so the gap, were made self-consistent with spin–orbit coupling, with no atom moved.", "Coordinates of k are in the reciprocal axes of the conventional cell.", "The remaining notes are on the crystal's structure and ground state.", "The gap in r²SCAN+rVV10 is typically 20 to 30% too narrow, by our tests."], "values": {"r²SCAN_gap_without_the_coupling_eV": 1.47, "r²SCAN_gap_with_the_coupling_eV": 1.4, "valence_top_at": "Γ", "conduction_bottom_at": "zone-boundary point k = (0, 0.5, 1)", "valence_spin_splitting_meV": 0, "valence_spin_splitting_coefficient_α_eV_Å": "under 0.05", "conduction_spin_splitting_meV": 0, "conduction_spin_splitting_coefficient_α_eV_Å": 0.05}, "structure": {"cell": {"a": 4.489, "c": 21.321}, "sites": [["Ba", "3a", 0, 0, 0], ["Ca", "3a", 0, 0, 0.4832], ["As", "3a", 0, 0, 0.7527], ["Cl", "3a", 0, 0, 0.237]], "relaxed_in": "r²SCAN+rVV10", "starting_structure": "a calculated one from the Open Quantum Materials Database"}, "ground_state": {"method": "r²SCAN+rVV10", "program": "dft", "energy_above_hull_meV_per_atom": 60, "magnetic_order": "none"}, "notes_on_the_results": {"notes": ["Without the coupling, neither edge is a threefold level that lies clear of the other bands, so no split-off energy is given.", "Spins at the valence edge: the band's two branches lie within 1 meV of each other. Near Γ they have no splitting that is linear in k, or one with a coefficient under 0.05 eV Å.", "Spins at the conduction edge: the band's two branches lie within 1 meV of each other. Near the zone-boundary point k = (0, 0.5, 1) they part by 2αk, with a linear coefficient α of 0.05 eV Å along [1 0 0], under 0.05 roughly along [2 3 1], and next to nothing at right angles to both. The spins keep mostly to one axis, roughly along [2 3 −1]. Their component along it makes up 91% of their squared length, with each direction of k weighted by its splitting squared. The points that are equivalent to it, or nearly, have other axes, and over them all the share is 35%. Rashba's pattern makes up 54% of the spins' squared length, with the same weights."]}, "run_times": {"this_property": ["r²SCAN single point, 2 runs (4 atoms): 7 s (108 k-points) and 13 s (338 k-points) on 4 vCPUs (Intel Xeon).", "r²SCAN single point with band energies, 2 runs (4 atoms, 108 k-points): 8 s (bands at 8 k-points) and 14 s (bands at 69 k-points) on 4 vCPUs (Intel Xeon).", "r²SCAN+SOC single point with band energies (4 atoms, 108 k-points, with a search for the band edges over many further k-points): 19 s on 16 vCPUs (Intel Xeon).", "Together these used 7.9 vCPU-minutes."]}}